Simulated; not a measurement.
{"fragment": "CH3CH(CH2)CH3", "formula": "C4H9", "abbreviations": {"CH3CH(CH2)CH3": "isobutyl, C4H9"}, "face": "NiAl(110)", "about": "Part of a network of reactions for the thermal atomic layer deposition of NiAl on itself. The slab was cut from the crystal at rev-vdW-DF2's lattice (a = 2.881 Å), and is 6.2 Å thick, with its lowest 50% of atoms held and Al and Ni outermost. In rev-vdW-DF2 it had the lowest surface energy of 8 endings of 5 low-index faces that aren't polar, each in its smallest cell, at chemical potentials midway between those of the film's equilibria with its two neighbouring solids. In rev-vdW-DF2's tests of this slab with Cl, CO and an adatom, a finer k-mesh than the energies' moved an energy of adsorption by up to 0.02 eV (1.2%), a wider cell (where the site was the same) by 0.01 eV (1.1%), and more held layers by 0.04 eV (2.9%), where the percentages are of those energies' mean size.", "method": "Plane-wave PAW DFT. rev-vdW-DF2 made the structures and vibrations, from starts that learned potentials proposed, and r²SCAN+rVV10, optB88-vdW and RPBE are single points on those structures. optB88-vdW is close kin to rev-vdW-DF2, so their agreement shows little, and RPBE has no dispersion, so it binds large fragments too weakly. A star marks what is adsorbed. Each fragment is alone in its cell on a clean face, where a film that grows is crowded and rough. Energies are electronic, with no zero-point energy unless they say so. The slab is Al32Ni32, with its lowest 32 atoms held, in a cell of 0.94 nm² by 25 Å, with a dipole correction. Its k-mesh is 2×2 shifted for structures and 3×3 for energies, which are extrapolated from a Gaussian smearing of 0.2 eV. Each energy had a search for lower electronic states. rev-vdW-DF2's also tested for a magnet, and the other methods have spin only where it found one. Free molecules and solids were relaxed in rev-vdW-DF2 too, in cells and meshes of their own, and each method has one cutoff for them and the slab. Atoms count as bonded within 1.22 times the sum of their covalent radii plus 0.1 Å, and hollows of different stacking aren't told apart. Wavenumbers are with the slab held still, so by the reduced mass the stretch of a bond to one of its atoms is too low, by up to about half where that atom is much the lighter.", "search": "The learned potential PET-MAD relaxed 112 starts, which were made by docking it at random sites. It then tried 64 changes to the lowest. Another learned potential relaxed 144 more starts. DFT relaxed 5 of the proposed structures.", "known_errors": ["Against 9 binding energies of H, O and small molecules on Ru, Rh and Ir, derived from measurements, the mean absolute error was 0.33 eV (29% of the mean size) in rev-vdW-DF2, 0.49 (43%) in r²SCAN+rVV10, 0.33 (29%) in optB88-vdW and 0.29 (25%) in RPBE. In rev-vdW-DF2, all of them were too strong. RPBE's error is mostly that of NH₃ and two alkanes, which it binds too weakly or not at all. In rev-vdW-DF2, 7 differences between them of over 0.2 eV (0.61 on average) were 25% off, and 100% had the right sign. So rev-vdW-DF2 missed our pass mark (0.2 eV and 25%, with differences under 50% off and 85% right in sign). Trends between faces are barely tested. No measured case had a halogen, a precursor or a large ligand, or was on Mo or a compound.", "A random 75 early fragments were searched again, about three times as hard and from another seed. In rev-vdW-DF2 that found a state over 0.1 eV lower (3% of a mean formation energy) in 6 of them, by at most 0.8 eV. The larger ones among them had had about 50 to 65 starts on PET-MAD, where later ones have 112."], "formation_energy_eV": {"reaction": "4 CH4(g) → CH3CH(CH2)CH3* + 3.5 H2(g)", "rev-vdW-DF2": 2.56, "r²SCAN+rVV10": 2.78, "optB88-vdW": 2.52, "RPBE": 3.83, "range": "1.31 eV, 45% of their mean size (0.26 eV without RPBE)", "signs": "agree"}, "in_rev-vdW-DF2": {"bonded": "C to 1 Al and 1 Ni", "bonds_to_the_slab_Å": {"C1–Al(s)": [2.09], "C1–Ni(s)": [2.35]}, "own_bonds_Å": {"C1–C4": 1.54, "C4–C6": 1.53, "C4–C10": 1.53}, "bader_charge_e": -0.66, "bader_charges_e": {"C1": -0.64, "C4": 0.08, "C6": 0.02, "C10": 0.02}, "work_function_eV": {"clean": 4.89, "with_it": 4.48}, "d_band_centre_of_the_bonded_atoms_when_clean_eV": -1.53, "largest_move_of_a_slab_atom_Å": 0.13, "wavenumbers_cm-1": "27 47 52 134 170 227 236 295 375 405 515 558 803 894 919 938 992 1060 1137 1162 1177 1280 1287 1345 1351 1366 1428 1433 1445 1451 2526 2793 2910 2921 2925 2979 2990 2994 3000", "poses_and_their_eV_above_it_on_the_structures_mesh": [["C to 1 Al and 1 Ni", 0.0], ["C to 1 Al", 0.0]], "structure_Å": "C1 0.00 0.00 1.84; H2 -0.83 -0.59 2.28; H3 -0.49 1.02 1.75; C4 1.14 0.16 2.87; H5 2.05 0.53 2.34; C6 0.78 1.19 3.94; H7 -0.12 0.88 4.49; H8 0.57 2.17 3.48; H9 1.60 1.32 4.66; C10 1.51 -1.19 3.49; H11 1.82 -1.92 2.72; H12 0.64 -1.61 4.03; H13 2.33 -1.08 4.21; Al(s) 0.53 -1.06 0.12; Ni(s) -0.32 1.32 -0.08"}, "run_times": ["a search for a fragment's poses with the learned potential PET-MAD (77 atoms): 407 s on 16 vCPUs (AMD EPYC).", "relaxations with a learned potential, and not DFT (77 atoms): 23 s on one shared H100.", "rev-vdW-DF2 relaxation of a slab, 6 runs (64 to 77 atoms): 23 to 330 s each on 16 vCPUs (AMD EPYC, Intel Xeon).", "rev-vdW-DF2 single point on a slab, with a search for lower electronic states, 4 runs (64 to 77 atoms): 12 to 269 s each on 16 vCPUs (AMD EPYC).", "r²SCAN+rVV10 single point on a slab, with a search for lower electronic states, 2 runs (64 to 77 atoms): 68 to 146 s each on 16 vCPUs (AMD EPYC).", "optB88-vdW single point on a slab, with a search for lower electronic states, 2 runs (64 to 77 atoms): 25 to 63 s each on 16 vCPUs (AMD EPYC).", "RPBE single point on a slab, with a search for lower electronic states, 2 runs (64 to 77 atoms): 17 to 38 s each on 16 vCPUs (AMD EPYC).", "rev-vdW-DF2 force constants of an adsorbate by finite differences in the DFT code, 3 runs (77 atoms): 322 to 388 s each on 16 vCPUs (AMD EPYC)."]}